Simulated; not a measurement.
{"formula": "HgAl2S4", "space_group": "I-4", "property": "piezoelectric response", "method": {"name": "r²SCAN, from the Berry phases and stresses of strained cells, the Born charges and the vibrations at Γ, at 0 K", "program": "dft", "known_error": "In our tests of r²SCAN on three crystals like wurtzite, d₃₃ was 2 to 20% from the measured one, and a soft crystal's coefficients, or those whose electrons' and atoms' parts largely cancel, can be much further off."}, "notes": ["The coefficients are the independent ones of one domain, in Voigt's notation, with x along a and y in the plane of a and b. e is for a held strain, and d for a free crystal. Both change sign in the inverted crystal.", "The values leave out spin–orbit coupling.", "The remaining notes are on the crystal's structure and ground state.", "The gap in r²SCAN is typically 20 to 30% too narrow, by our tests."], "structure": {"cell": {"a": 5.581, "c": 10.233}, "sites": [["Hg", "2a", 0, 0, 0], ["Al", "2b", 0, 0, 0.5], ["Al", "2c", 0, 0.5, 0.25], ["S", "8g", 0.2331, 0.2199, 0.6352]], "relaxed_in": "r²SCAN", "starting_structure": "a measured one from the Crystallography Open Database"}, "values": {"largest_longitudinal_e_C_per_m2": 0.42, "largest_longitudinal_d_pC_per_N": 7.0, "largest_shear_d_pC_per_N": 12.4, "size_of_hydrostatic_d_pC_per_N": 0.0, "largest_longitudinal_g_mV_m_per_N": 75.8, "largest_thickness_coupling_k2_percent": 2.3, "largest_shear_thickness_coupling_k2_percent": 5.1, "largest_clamped_film_e31f_C_per_m2": 0.42, "largest_harvesting_figure_GPa": 1.9, "e_C_per_m2": {"e14": 0.34, "e15": -0.21, "e31": -0.14, "e36": 0.23}, "d_pC_per_N": {"d14": 10.4, "d15": -6.4, "d31": -4.8, "d36": 7.9}, "elastic_constants_GPa": {"C11": 62.5, "C12": 29.8, "C13": 36.8, "C33": 63.2, "C44": 33.1, "C66": 31.3, "C16": 1.6}}, "ground_state": {"method": "r²SCAN", "program": "dft", "energy_above_hull_meV_per_atom": 0, "magnetic_order": "none"}, "notes_on_the_results": {"notes": ["The longitudinal e is largest in size along (x, y, z) = (0.40, 0.71, 0.58), at +0.42 C/m². Of that, −0.58 comes from the electrons with the atoms held, and +1.00 from the atoms' shifts.", "A plate's most nearly longitudinal thickness vibration has a coupling k² of up to 2.3%, with the plate's normal along (x, y, z) = (0.37, 0.75, 0.54). Along it, the static permittivity with the cell held is 10.0, and the stiffness against stretching is 83 GPa. A shear thickness vibration's k² is up to 5.1%, with the normal along (x, y, z) = (0.49, 0.87, 0.00). Its motion is along (x, y, z) = (0.00, 0.00, 1.00), with an e of 0.40 C/m² in size and a stiffness at zero field of 33.1 GPa. The static permittivity along that normal is 10.3.", "In a film that its substrate holds in the plane, the transverse coefficient e₃₁,f, which is the charge on its faces for a stretch in the plane, is up to 0.42 C/m² in size, with the film's normal along (x, y, z) = (−0.18, 0.97, 0.16). With that normal, e₃₁,f is −0.42 C/m² for a stretch along (x, y, z) = (−0.68, −0.24, 0.69), against +0.34 for one across that. Of the −0.42, +0.49 comes from the electrons with the atoms held, and −0.91 from the atoms' shifts. The harvesting figure e₃₁,f²/ε is up to 1.9 GPa, with the normal along (x, y, z) = (−0.19, 0.97, 0.15), where the film's relative permittivity is 10.3.", "In size, the largest longitudinal d is 7.0 pC/N, along (x, y, z) = (0.36, 0.73, 0.58). The largest voltage coefficient g of a plate with electrodes on its faces, which is d over the free crystal's permittivity, both along its normal, is 75.8 mV m/N, along (x, y, z) = (0.35, 0.72, 0.59). The largest shear coefficient of any cut is 12.4 pC/N in size, with the field along c, and the shear in the plane normal to the field. The crystal isn't polar, so an equal pressure on all sides gives no polarisation."]}, "run_times": {"this_property": ["r²SCAN DFPT Γ-point phonons, permittivity and Born charges with their ground state (7 atoms, 5×5×5 k-mesh, further k-points of its own for the field's response): 21 s on 16 vCPUs (AMD EPYC).", "r²SCAN single point with Berry-phase polarisation, 5 runs (7 atoms, 5×5×5 k-mesh): 8 to 13 s each on 4 vCPUs (AMD EPYC), summing to 52 s.", "Together these used 9.1 vCPU-minutes."]}}